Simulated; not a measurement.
{"formula": "LaBiSnO6", "space_group": "P-31c", "property": "band gap", "method": {"name": "HSE06, without phonons or spin–orbit coupling, but for the values that name the coupling", "program": "dft", "known_error": "In our tests on 31 oxides and halides of Zn, Cd, Ga, In, Ge, Sn or Sb, HSE06's gap was nearly always narrower than the measured one, by 0.55 eV on average."}, "notes": ["HSE06's band edges were sought on its k-mesh, at points where the ground state's bands lie at or near their edges, and where its own levels pointed to a narrower gap. So a place that symmetry doesn't fix is usually taken from those bands, and is only rough.", "The change that spin–orbit coupling makes to the gap is from HSE06 made self-consistent with it.", "Coordinates of k are in the reciprocal axes of the conventional cell."], "values": {"band_gap_eV": 3.62, "gap_type": "indirect", "valence_top_at": "near k = (0.25, 0, 0)", "conduction_bottom_at": "Γ", "least_direct_gap_eV": 3.74, "least_direct_gap_at": "Γ", "band_gap_with_spin_orbit_eV": 3.64, "least_direct_gap_with_spin_orbit_eV": 3.73}, "structure": {"cell": {"a": 5.469, "c": 10.428}, "sites": [["La", "2b", 0, 0, 0], ["Bi", "2c", "1/3", "2/3", 0.25], ["Sn", "2d", "2/3", "1/3", 0.25], ["O", "12i", 0.0045, 0.3656, 0.64]], "relaxed_in": "r²SCAN", "starting_structure": "a calculated one from the Alexandria database"}, "ground_state": {"method": "r²SCAN", "program": "dft", "energy_above_hull_meV_per_atom": 36, "band_gap_eV": 2.61, "band_gap_with_spin_orbit_eV": 2.63, "magnetic_order": "none"}, "run_times": {"this_property": ["HSE06 single point with band energies, 2 runs (18 atoms): 19 s (18 k-points, bands at 2 k-points) and 45 s (48 k-points, bands at 4 k-points) on 16 vCPUs (AMD EPYC).", "HSE06+SOC single point with band energies (18 atoms, 18 k-points, bands at 2 k-points): 2.6 min on 16 vCPUs (AMD EPYC).", "Together these used 59 vCPU-minutes."]}}